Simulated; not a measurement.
{"formula": "FeNiSn4", "space_group": "P4/mcc", "property": "plasma frequency and Fermi velocity", "method": {"name": "r²SCAN", "program": "The DFT code and BoltzTraP2 26.3.1", "known_error": "In our tests on 28 metals, its plasma frequencies missed the measured ones by 13% in the median and were mostly too high, most of all in the magnets Fe and FeSn, at 1.7 and 2.6 times the measured."}, "notes": ["BoltzTraP2 interpolated the bands from 576 irreducible k-points. The sums over the Fermi surface are at 300 K, without spin–orbit coupling. The plasma frequency is Drude's, unscreened. All electrons are taken to have one mean free path λ, which isn't calculated. Correlations that make electrons heavier are left out.", "These are the figures of the magnetic order that is given, and can change much with that order.", "The remaining notes are on the crystal's structure and ground state.", "r²SCAN puts the magnetic metals Cr, Fe and Co too low in energy beside many of their compounds, so one that has been made can seem unstable, most of all where that element is among its competing phases. r²SCAN puts grey tin, the reference for Sn, about 0.1 eV per atom too far below white tin, the metal (against the real difference in Mehl et al., arXiv:2010.07168). So a metal's formation energy can be about 0.1 eV too high for each Sn atom, as our fit to measured intermetallics also finds, with a wide scatter. That changes its energy above the hull only where elemental Sn is a competing phase.", "r²SCAN can give a metal moments that are too large, or that the real one lacks, and can choose the wrong order."], "values": {"plasma_frequency_eV": 4.43, "rms_fermi_velocity_1e5_m_per_s": 6.66, "resistivity_times_mean_free_path_1e-16_ohm_m2": 18.4, "lowest_plasma_frequency_eV": 4.4, "highest_plasma_frequency_eV": 4.45, "resistivity_times_mean_free_path_along_best_axis_1e-16_ohm_m2": 18.1, "resistivity_times_mean_free_path_along_worst_axis_1e-16_ohm_m2": 18.5, "spin_polarisation_of_current_percent": 67}, "structure": {"cell": {"a": 6.496, "c": 5.403}, "sites": [["Fe", "2a", 0, 0, 0.25], ["Ni", "2c", 0.5, 0.5, 0.25], ["Sn", "8m", 0.1664, 0.3388, 0]], "relaxed_in": "r²SCAN", "starting_structure": "a calculated one from the Alexandria database"}, "ground_state": {"method": "r²SCAN", "program": "dft", "energy_above_hull_meV_per_atom": 123, "magnetic_order": "ferromagnetic"}, "notes_on_the_results": {"notes": ["The plasma frequency is 4.45 eV in the ab plane and 4.40 along c, with a root mean square of 4.43.", "The resistivity times λ is 18.5 × 10⁻¹⁶ Ω m² in the ab plane and 18.1 along c, with a harmonic mean of 18.4.", "The mean plasma frequency is 4.05 eV for the majority spin and 1.79 eV for the minority spin, which add in squares. In these sums the two spins have 0.22 and 0.10 states per eV and atom, with root-mean-square velocities of 7.40 and 4.74 × 10⁵ m/s. With one relaxation time, the current's spin polarisation is 67%, in favour of the majority spin."]}, "run_times": {"this_property": ["r²SCAN single point with band energies, 7 runs (12 atoms, 384 k-points, spin-polarised): from 17 s (bands at 42 k-points) to 53 s (bands at 320 k-points) on 16 vCPUs (AMD EPYC), summing to 4.5 min.", "BoltzTraP2, band interpolation and Boltzmann transport, 4 runs (12 atoms, 14 bands): from 17 s (100 irreducible k-points) to 21 s (576 irreducible k-points) on 4 vCPUs (AMD EPYC), summing to 77 s.", "Together these used 77 vCPU-minutes."]}}